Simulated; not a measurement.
{"series": "Au adatoms on monolayer MoS₂, under strain", "what_changes": "the biaxial strain", "about": "These values are gathered from the members' own records, and the series may have further members that aren't given here. A pair of members is compared in the methods that have both. The methods disagree on it if two put it in opposite orders, each by more than any stated margin, and it's otherwise too close to tell if one is within that margin. Signs are counted likewise. A percentage is null where the mean size is within the margin. Agreement between methods doesn't show that they're right.", "quantities": [{"quantity": "barrier for hopping, in the easiest direction, in eV", "methods_and_checks": ["Plane-wave PAW in the DFT code. Sites and paths were searched on a learned potential that was corrected to each member's first method, and were converged in every semilocal one, while any hybrid's values are single points. A barrier for hopping is the highest saddle on the lowest route that was found from the adatom's lowest site to a copy of it, less that site's energy. On flat faces, mostly of metals, r²SCAN+rVV10's barriers have a median error of 26% against 87 measurements, which misses our mark of 20%. Only 9 of them weren't on metals."], "members": [{"member": "no strain", "r²SCAN+rVV10": 0.078, "rev-vdW-DF2": 0.047, "PBEsol": 0.025, "HSE06": 0.07}, {"member": "1.5% of biaxial tension", "r²SCAN+rVV10": 0.071, "rev-vdW-DF2": 0.045, "PBEsol": 0.034, "HSE06": 0.072}, {"member": "3% of biaxial tension", "r²SCAN+rVV10": 0.061, "rev-vdW-DF2": 0.041, "PBEsol": 0.04, "HSE06": 0.07}], "agreement": {"margin": 0.02, "all methods": {"on_each_member's_sign": {"agree": 3, "disagree": 0}, "on_each_pair's_order": {"agree": 0, "disagree": 0, "too_close_to_tell": 3}}, "rev-vdW-DF2 against r²SCAN+rVV10": {"on_each_member's_sign": {"agree": 3, "disagree": 0}, "on_each_pair's_order": {"agree": 0, "disagree": 0, "too_close_to_tell": 3}, "mean_difference": -0.0257, "mean_absolute_difference_as_percent_of_the_mean_size": 36.7, "mean_absolute_difference_in_changes_between_members_as_percent_of_their_mean_size": null}, "PBEsol against r²SCAN+rVV10": {"on_each_member's_sign": {"agree": 3, "disagree": 0}, "on_each_pair's_order": {"agree": 0, "disagree": 0, "too_close_to_tell": 3}, "mean_difference": -0.037, "mean_absolute_difference_as_percent_of_the_mean_size": 52.9, "mean_absolute_difference_in_changes_between_members_as_percent_of_their_mean_size": null}, "HSE06 against r²SCAN+rVV10": {"on_each_member's_sign": {"agree": 3, "disagree": 0}, "on_each_pair's_order": {"agree": 0, "disagree": 0, "too_close_to_tell": 3}, "mean_difference": 0.000667, "mean_absolute_difference_as_percent_of_the_mean_size": 8.6, "mean_absolute_difference_in_changes_between_members_as_percent_of_their_mean_size": null}}}, {"quantity": "adsorption energy, in eV", "methods_and_checks": ["Plane-wave PAW in the DFT code. Sites and paths were searched on a learned potential that was corrected to each member's first method, and were converged in every semilocal one, while any hybrid's values are single points. An adsorption energy is from the clean slab and the free atom, and is negative where the atom binds. Against 26 measured adsorption energies of metal atoms, nearly all on metals, r²SCAN+rVV10's median error is 26% (0.53 eV; always guessing the measured median gives 15%), and it binds too strongly in 21. That misses our mark of 10%."], "members": [{"member": "no strain", "r²SCAN+rVV10": -1.042, "rev-vdW-DF2": -0.905, "PBEsol": -1.015, "HSE06+D3(BJ)": -0.94}, {"member": "1.5% of biaxial tension", "r²SCAN+rVV10": -1.051, "rev-vdW-DF2": -0.917, "PBEsol": -1.034, "HSE06+D3(BJ)": -0.948}, {"member": "3% of biaxial tension", "r²SCAN+rVV10": -1.064, "rev-vdW-DF2": -0.931, "PBEsol": -1.058, "HSE06+D3(BJ)": -0.955}], "agreement": {"margin": 0.02, "all methods": {"on_each_member's_sign": {"agree": 3, "disagree": 0}, "on_each_pair's_order": {"agree": 0, "disagree": 0, "too_close_to_tell": 3}}, "rev-vdW-DF2 against r²SCAN+rVV10": {"on_each_member's_sign": {"agree": 3, "disagree": 0}, "on_each_pair's_order": {"agree": 1, "disagree": 0, "too_close_to_tell": 2}, "mean_difference": 0.135, "mean_absolute_difference_as_percent_of_the_mean_size": 12.8, "mean_absolute_difference_in_changes_between_members_as_percent_of_their_mean_size": null}, "PBEsol against r²SCAN+rVV10": {"on_each_member's_sign": {"agree": 3, "disagree": 0}, "on_each_pair's_order": {"agree": 1, "disagree": 0, "too_close_to_tell": 2}, "mean_difference": 0.0167, "mean_absolute_difference_as_percent_of_the_mean_size": 1.6, "mean_absolute_difference_in_changes_between_members_as_percent_of_their_mean_size": null}, "HSE06+D3(BJ) against r²SCAN+rVV10": {"on_each_member's_sign": {"agree": 3, "disagree": 0}, "on_each_pair's_order": {"agree": 0, "disagree": 0, "too_close_to_tell": 3}, "mean_difference": 0.105, "mean_absolute_difference_as_percent_of_the_mean_size": 9.9, "mean_absolute_difference_in_changes_between_members_as_percent_of_their_mean_size": null}}}]}